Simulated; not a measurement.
{"formula": "Sr2MgZn4Si3", "space_group": "P-4m2", "property": "Bader charges", "method": {"name": "r²SCAN, with Bader's analysis of the density", "program": "our DFT code", "known_error": "In our tests on over 100 crystals, our DFT code's and VASP's mean charges of an element differed by 0.01 e in the median, and by about 0.3 e at most, in perchlorates, where our DFT code's match a calculation with all the electrons."}, "notes": ["Sites are numbered by element in the order of the structure's list, and are given only where an element's atoms differ by 0.05 e or more.", "A Bader charge is not an oxidation state: in a salt it's usually smaller, and in an alloy it also counts how the atoms share the space.", "Our own script averages the atoms' charges, and gives any maximum of the density on a bond between two like atoms of a non-metal or metalloid to those atoms.", "Electrons between the atoms, as in an electride, count as an atom's unless the density has a maximum there."], "structure": {"cell": {"a": 4.254, "c": 10.903}, "sites": [["Sr", "2g", 0, 0.5, 0.2638], ["Mg", "1a", 0, 0, 0], ["Zn", "1c", 0.5, 0.5, 0.5], ["Zn", "1d", 0, 0, 0.5], ["Zn", "2g", 0, 0.5, 0.8563], ["Si", "1b", 0.5, 0.5, 0], ["Si", "2g", 0, 0.5, 0.6298]], "relaxed_in": "r²SCAN", "starting_structure": "a calculated one from the Alexandria database"}, "values": {"mean_charges_e": {"Sr": 1.35, "Mg": 1.45, "Zn": -0.33, "Si": -0.94}, "charges_of_unlike_sites_e": {"Zn1": 0.08, "Zn2": 0.07, "Zn3": -0.74, "Si1": -1.06, "Si2": -0.88}, "mean_basin_volumes_Å3": {"Sr": 18.5, "Mg": 7.3, "Zn": 19.5, "Si": 25.0}}, "ground_state": {"method": "r²SCAN", "program": "our DFT code", "energy_above_hull_meV_per_atom": 44, "magnetic_order": "none"}, "run_times": {"this_property": ["Our DFT code, r²SCAN single point with Bader charges (10 atoms, 432 k-points): 27 s on 4 vCPUs (AMD EPYC)."]}}